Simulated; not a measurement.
{"film": "amorphous In–Ga–Zn oxide (In:Ga:Zn = 1:1:2)", "defect": "an oxygen vacancy", "method": "Plane-wave PAW DFT in VASP 6.6.1, with the potentials In_d, Ga_d_GW, Zn, O and H, at 450 eV, in a periodic amorphous cell of about 72 metal atoms, made self-consistent at the one k-point (¼, ¼, ¼). Each run begins with a rough one in PBEsol, which in a charged cell gives a BRMIX warning, as it starts from neutral atoms. Every run is a single point at a structure that r²SCAN relaxed in our DFT code, in a cell that a learned potential had quenched. A defect's structure is a minimum from a search about one site. It needn't be the lowest there, nor its charge the stable one. The cell has one defect for about 100 O, and a uniform background cancels any charge. Its O are matched to the perfect film's by the least movement, which also names any vacant site, and a distance from the defect is from the nearest of that site and its H. r²SCAN and LAK are meta-GGAs, and HSE06 is a screened hybrid. A quadrupole coupling, as NMR sees it, is C_Q = eQV_zz/h, where V_zz is the largest principal value in size of the electric field gradient at the nucleus, with the atoms at rest and no spin. η is that tensor's asymmetry, from 0 to 1, and near 1 the sign of C_Q means little. Q is 2.85783 for ²H, −25.58 for ¹⁷O, 772 for ¹¹⁵In, 107 for ⁷¹Ga and 122 for ⁶⁷Zn, in mb (Pyykkö, Mol. Phys. 116, 1328, 2018), the last good to 8%. The cores are frozen, so their polarisation is left out. The atoms described are any H, any hydroxyl's O, the nearest metal to any H on metal and, where electrons are trapped, the nearby metal or pair of metals whose spheres gain most s electrons in r²SCAN. Beside an H, those must also match the metals that hold the electrons in our DFT code. If that leaves no O or no metal, the most changed one is added, which is that within 4 Å whose 1s level the defect moves most, up or down. In, Ga and Zn count as bonded to O within 2.65, 2.35 and 2.5 Å, and to H within 2.45, 2.2 and 2.25, and H to O within 1.3.", "film's_making": "The film is modelled by 8 cubic, periodic and stoichiometric cells of 162 atoms, with no surface and no hydrogen of their own. A learned potential cooled each from a melt, at 30 K/ps from 1,900 to 700 K, at no pressure. Most compositions were cooled more slowly, but those like this one then tend to crystallise. r²SCAN relaxed the cells to zero pressure, though a cube keeps a shear stress of about 1 GPa, and aged them: it put a vacancy (neutral, and +2) or a proton at each O, or a hydride beside each metal atom, relaxed, undid that and relaxed again, and kept any form that was over 0.04 eV lower with no O–O or metal–metal bond. A wider search can still find lower ones. A sputtered or ALD film isn't made so, and its structure may differ.", "known_errors": "Against PySCF's r²SCAN with all electrons in 11 small molecules, the gradients at In, Ga and Zn were on average 10 to 12% too small with the usual potentials, and 2 to 4% with semicore ones, which free the next s and p shells. With either they were about 4% too small at O, and 3% too large at H. In four cells of amorphous InGaZnO₄, semicore potentials raised In's by 10%, Ga's by 9% and Zn's by 4%. No value here is corrected for that. In five defects' cells with the usual potentials, a cutoff of 600 eV or four k-points moved an element's in r²SCAN by under 1% on average. No larger cell was tried, and no second code has repeated a film.", "lab_check": "Against seven measured couplings of Zn, Ga and O in crystalline oxides and hydroxides, r²SCAN's median miss was 20%, which misses our bar of 15%, LAK's 20% and HSE06's 18%. r²SCAN's were 20 to 26% too small at three Ga, 43% at the one Zn, and up to 17% too large at three O. With semicore potentials, which we tried afterwards, its median miss was 18%. We found none at In or H, or in a film.", "series": "Quadrupole couplings: oxygen vacancies in amorphous In–Ga–Zn oxide (In:Ga:Zn = 1:1:2)", "cell": {"name": "cell 2, site 153", "atoms_with_no_defect": "In18 Ga18 Zn36 O90", "side_Å": 12.79, "film's_density_g/cm³": 5.67}, "charge": "0", "metals_about_the_vacant_site_in_the_perfect_film": "InGaZn2", "atoms_within_4_Å_of_the_defect_or_described_below,_by_their_numbers_in_this_cell,_xyz_in_Å": "the vacant site: 0.00 0.00 0.00; Ga 27: 1.09 1.16 0.69; Zn 40: 0.53 0.27 -1.63; In 8: -1.78 0.44 -0.04; Zn 59: 0.47 -2.30 -0.09; O 109: 1.02 -1.57 -1.98; O 97: 2.72 0.53 0.03; O 84: 1.10 0.59 2.50; O 76: -0.56 -2.29 1.69; O 74: -1.11 1.08 -2.46; O 123: -1.93 0.33 2.23; O 95: -2.60 -1.25 -0.99; O 106: 1.13 2.97 0.37; O 134: -1.97 2.60 -0.04; In 14: -0.50 -0.89 3.24; O 158: 1.50 1.80 -2.51; Zn 36: 3.14 -1.09 0.96; O 149: 2.09 -2.73 0.96; O 136: -0.97 -3.53 -0.74; Zn 47: -1.78 -2.45 -2.26; Zn 48: -0.55 3.79 0.88", "about_this_form": ["In r²SCAN this form's highest filled level lies 0.3 to 0.7 eV under the conduction edge. "], "nuclei": [{"nucleus": "¹⁷O of atom 109", "is": "the most changed O within 4 Å", "neighbours_(and_how_many_O_each_metal_has)": "Zn at 1.94 Å (3 O), Zn at 1.96 Å (4 O), Zn at 2.11 Å (4 O), Zn at 2.26 Å (4 O)", "from_the_defect_Å": 2.72, "in_the_perfect_film": "Zn at 1.89 Å (4 O), Zn at 1.93 Å (4 O), Zn at 2.04 Å (4 O), Zn at 2.40 Å (5 O)", "moved_from_there_Å": 0.21, "in_the_perfect_film_in_r²SCAN": {"C_Q_MHz": 1.06, "η": 0.74}, "C_Q_MHz": {"r²SCAN": 1.91, "LAK": 1.85, "HSE06": 1.92}, "η": {"r²SCAN": 0.74, "LAK": 0.67, "HSE06": 0.76}}, {"nucleus": "⁷¹Ga of atom 27", "is": "a metal with a share of the trapped electrons", "neighbours": "O at 1.84, 1.86 and 1.90 Å; nearest metal Zn at 2.55 Å", "from_the_defect_Å": 1.73, "in_the_perfect_film": "O at 1.81, 1.84, 1.87 and 1.89 Å; nearest metal Zn at 2.93 Å", "moved_from_there_Å": 0.18, "s_electrons_gained_in_r²SCAN": 0.07, "in_the_perfect_film_in_r²SCAN": {"C_Q_MHz": -12.6, "η": 0.84}, "C_Q_MHz": {"r²SCAN": -10.2, "LAK": -9.3, "HSE06": -10.7}, "η": {"r²SCAN": 0.44, "LAK": 0.53, "HSE06": 0.52}}], "other_atoms_within_4_Å": {"columns": "the atom (and its neighbours), its distance from the defect in Å, C_Q in MHz in the perfect film in r²SCAN, the same here in r²SCAN, LAK and HSE06, and η here in r²SCAN", "rows": ["Zn 40 (3 O, was 4 O) 1.74 -22.3 -19.2 -19.0 -19.3 0.37", "In 8 (5 O) 1.83 -311 194 198 207 0.93", "Zn 59 (4 O, was 5 O) 2.35 6.7 28.1 28.7 28.4 0.37", "O 97 (GaZn2) 2.77 3.65 3.89 3.61 4.06 0.35", "O 84 (InGa2) 2.79 4.55 -4.82 -4.57 -4.96 0.96", "O 76 (In2Zn2) 2.90 -2.88 -2.37 -2.16 -2.58 0.87", "O 74 (InGaZn3, was InGaZn2) 2.91 1.69 -1.16 -0.98 -1.17 0.62", "O 123 (In3Zn, was In2Zn2) 2.97 3.80 2.45 2.29 2.61 0.89", "O 95 (InZn2) 3.05 -2.50 -3.24 -2.98 -3.41 0.48", "O 106 (GaZn2) 3.20 4.85 4.26 4.01 4.45 0.74", "O 134 (InZn3) 3.27 4.45 3.61 3.41 3.77 0.28", "In 14 (6 O) 3.39 390 362 358 381 0.63", "O 158 (GaZn3) 3.43 2.54 -1.56 1.57 1.61 0.99", "Zn 36 (4 O) 3.46 29.6 29.6 30.3 30.1 0.29", "O 149 (InZn3) 3.57 2.16 1.60 1.53 1.66 0.89", "O 136 (InZn3) 3.73 -2.63 -2.78 -2.60 -2.94 0.76", "Zn 47 (4 O) 3.78 37.1 34.2 34.7 34.8 0.80", "Zn 48 (4 O) 3.93 -15.6 -14.9 -15.1 -15.4 0.73"]}, "run_times": ["r²SCAN ground state, with core levels and field gradients, in VASP, 2 runs (161 to 162 atoms): 500 to 608 s each on 16 vCPUs (AMD EPYC, Intel Xeon).", "LAK ground state, with core levels and field gradients, in VASP (161 atoms): 511 s on 16 vCPUs (AMD EPYC).", "HSE06 ground state, with core levels and field gradients, in VASP (161 atoms): 2,653 s on 16 vCPUs (Intel Xeon)."]}